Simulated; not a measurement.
{"material": "amorphous Zr₀.₇Ti₀.₃O₂ on GaN", "family": "amorphous insulators on GaN and silicon carbide", "design": {"channel": "GaN", "host": "Zr", "guest": "Ti", "share": 0.3, "nitrogen": 0}, "what": "one periodic stack of amorphous Zr₀.₇Ti₀.₃O₂ and GaN(0001), with two interfaces", "formula": "Ga120Ti11Zr25H18N120O81", "method": "Quenched from the melt with the learned potential PET-MAD, and partly relaxed in r²SCAN with the channel's inner planes held. The barriers use this stack's line-up, HSE06 edges for the channel, and dielectric-dependent PBE0 edges for the vibrating glass. The channel is two mirrored halves, whose backs are capped with hydrogen and face each other across a gap.", "check_against_measurements": {"summary": "Barriers for holes were compared with 18 photoemission values from three groups, mostly of simple oxides on GaN. A change of insulator within one group's values was 0.63 eV off, against 1.03 eV for predicting no change, but among the metal oxides alone it was hardly better than predicting no change. Barriers for electrons failed the same check (1.6 eV off, no better than no change), and oxynitrides, the interface's own dipole and the other properties are unchecked.", "properties": {"barrier for holes": {"bar": "missed, with an error in a change of 0.63 eV, where 0.5 was allowed and predicting no change gives 1.03", "least_change_taken_as_resolved": "0.65 eV"}}, "failed": {"barrier for electrons": "an error in a change of 1.63 eV, against a bar of 0.50 and 1.60 for predicting no change"}}, "known_limit": "Against 12 measured cases on GaN and SiC, ten of this method's conduction edges were within about 0.8 eV, as often high as low. MgO's was about 3 eV too low, and that of an oxide of Al and Ti 1.5 eV too high. So a change in the barrier for electrons between insulators was no better than predicting none.", "caveats": ["By our own rule, a cell is partly crystallised if its cations' strongest Bragg peak is over half a perfect crystal's. Glassy ones have 0.15 to 0.4 of it, and some lie between.", "The hybrid's gaps of these glasses can miss those of real films by about 2 eV either way. Silica's is 9.9 eV against a measured 8.9 (Afanas'ev and Stesmans, 2000), and MgO's barriers on GaN are 2.3 eV for holes and 0.1 for electrons, against a measured 1.2 and 2.8 (Supardan and colleagues, 2019)."], "against_photoemission": "This very pair wasn't compared. In the check's ZrO₂ on GaN, the insulator's conduction edge over the channel's valence edge is 0.32 eV below one group's measured value, and the barrier for holes is 0.75 eV above one group's measured value. This design may miss by another amount.", "quench_ps": 13.8, "partly_crystallised": false, "strongest_bragg_peak_of_the_cations": 0.451, "barriers_ev": {"electrons": 1.163, "holes": 0.66}, "r2scan_gap_at_one_k_point_ev": 2.259, "largest_force_left_ev_angstrom": 0.126, "structure_from_learned_potential": {"lattice_angstrom": [[9.567, 5.524, 0.0], [-9.567, 5.524, 0.0], [0.0, 0.0, 44.869]], "sites_fractional": [["Ga", 0.0024, 0.5021, 0.6252], ["Ga", 0.167, 0.8351, 0.6242], ["Ga", 0.0036, 0.0037, 0.6259], ["Ga", 0.1658, 0.3323, 0.6269], ["Ga", 0.3314, 0.6632, 0.6245], ["Ga", 0.3322, 0.1684, 0.626], ["Ga", 0.5004, 0.4998, 0.6245], ["Ga", 0.6661, 0.8332, 0.6238], ["Ga", 0.4953, 0.9977, 0.6275], ["Ga", 0.6662, 0.3301, 0.627], ["Ga", 0.8307, 0.6676, 0.6232], ["Ga", 0.8345, 0.1678, 0.6249], ["N", 0.1675, 0.6678, 0.6104], ["N", 0.3333, 0.0019, 0.6114], ["N", 0.1679, 0.1695, 0.611], ["N", 0.3321, 0.4969, 0.611], ["N", 0.498, 0.8334, 0.6117], ["N", 0.5017, 0.3327, 0.6117], ["N", 0.6657, 0.6674, 0.6097], ["N", 0.8343, 0.0006, 0.6109], ["N", 0.6634, 0.1618, 0.6118], ["N", 0.8324, 0.4984, 0.6117], ["N", 0.9993, 0.8356, 0.6106], ["N", 0.0014, 0.3355, 0.6114], ["Ga", 0.1667, 0.6667, 0.5672], ["Ga", 0.3339, 0.0006, 0.5678], ["Ga", 0.167, 0.1673, 0.5677], ["Ga", 0.3329, 0.4991, 0.5676], ["Ga", 0.4996, 0.8339, 0.5678], ["Ga", 0.5005, 0.3329, 0.568], ["Ga", 0.6664, 0.6667, 0.5667], ["Ga", 0.8339, 0.0003, 0.5675], ["Ga", 0.6658, 0.1656, 0.5681], ["Ga", 0.833, 0.499, 0.5678], ["Ga", 0.0001, 0.8343, 0.5673], ["Ga", 0.0007, 0.3337, 0.5677], ["N", 0.0, 0.5, 0.5532], ["N", 0.1667, 0.8333, 0.5532], ["N", 0.0, 0.0, 0.5532], ["N", 0.1667, 0.3333, 0.5532], ["N", 0.3333, 0.6667, 0.5532], ["N", 0.3333, 0.1667, 0.5532], ["N", 0.5, 0.5, 0.5532], ["N", 0.6667, 0.8333, 0.5532], ["N", 0.5, 0.0, 0.5532], ["N", 0.6667, 0.3333, 0.5532], ["N", 0.8333, 0.6667, 0.5532], ["N", 0.8333, 0.1667, 0.5532], ["Ga", 0.0, 0.5, 0.5096], ["Ga", 0.1667, 0.8333, 0.5096], ["Ga", 0.0, 0.0, 0.5096], ["Ga", 0.1667, 0.3333, 0.5096], ["Ga", 0.3333, 0.6667, 0.5096], ["Ga", 0.3333, 0.1667, 0.5096], ["Ga", 0.5, 0.5, 0.5096], ["Ga", 0.6667, 0.8333, 0.5096], ["Ga", 0.5, 0.0, 0.5096], ["Ga", 0.6667, 0.3333, 0.5096], ["Ga", 0.8333, 0.6667, 0.5096], ["Ga", 0.8333, 0.1667, 0.5096], ["N", 0.1667, 0.6667, 0.4953], ["N", 0.3333, 1.0, 0.4953], ["N", 0.1667, 0.1667, 0.4953], ["N", 0.3333, 0.5, 0.4953], ["N", 0.5, 0.8333, 0.4953], ["N", 0.5, 0.3333, 0.4953], ["N", 0.6667, 0.6667, 0.4953], ["N", 0.8333, 1.0, 0.4953], ["N", 0.6667, 0.1667, 0.4953], ["N", 0.8333, 0.5, 0.4953], ["N", 0.0, 0.8333, 0.4953], ["N", 1.0, 0.3333, 0.4953], ["Ga", 0.1667, 0.6667, 0.4517], ["Ga", 0.3333, 1.0, 0.4517], ["Ga", 0.1667, 0.1667, 0.4517], ["Ga", 0.3333, 0.5, 0.4517], ["Ga", 0.5, 0.8333, 0.4517], ["Ga", 0.5, 0.3333, 0.4517], ["Ga", 0.6667, 0.6667, 0.4517], ["Ga", 0.8333, 1.0, 0.4517], ["Ga", 0.6667, 0.1667, 0.4517], ["Ga", 0.8333, 0.5, 0.4517], ["Ga", 0.0, 0.8333, 0.4517], ["Ga", 1.0, 0.3333, 0.4517], ["N", 0.0, 0.5, 0.4374], ["N", 0.1667, 0.8333, 0.4374], ["N", 0.0, 0.0, 0.4374], ["N", 0.1667, 0.3333, 0.4374], ["N", 0.3333, 0.6667, 0.4374], ["N", 0.3333, 0.1667, 0.4374], ["N", 0.5, 0.5, 0.4374], ["N", 0.6667, 0.8333, 0.4374], ["N", 0.5, 0.0, 0.4374], ["N", 0.6667, 0.3333, 0.4374], ["N", 0.8333, 0.6667, 0.4374], ["N", 0.8333, 0.1667, 0.4374], ["Ga", 0.0, 0.5, 0.3938], ["Ga", 0.1667, 0.8333, 0.3938], ["Ga", 0.0, 0.0, 0.3938], ["Ga", 0.1667, 0.3333, 0.3938], ["Ga", 0.3333, 0.6667, 0.3938], ["Ga", 0.3333, 0.1667, 0.3938], ["Ga", 0.5, 0.5, 0.3938], ["Ga", 0.6667, 0.8333, 0.3938], ["Ga", 0.5, 0.0, 0.3938], ["Ga", 0.6667, 0.3333, 0.3938], ["Ga", 0.8333, 0.6667, 0.3938], ["Ga", 0.8333, 0.1667, 0.3938], ["N", 0.1667, 0.6667, 0.3795], ["N", 0.3333, 1.0, 0.3795], ["N", 0.1667, 0.1667, 0.3795], ["N", 0.3333, 0.5, 0.3795], ["N", 0.5, 0.8333, 0.3795], ["N", 0.5, 0.3333, 0.3795], ["N", 0.6667, 0.6667, 0.3795], ["N", 0.8333, 1.0, 0.3795], ["N", 0.6667, 0.1667, 0.3795], ["N", 0.8333, 0.5, 0.3795], ["N", 0.0, 0.8333, 0.3795], ["N", 1.0, 0.3333, 0.3795], ["H", 0.3333, 1.0, 0.3568], ["H", 0.1667, 0.1667, 0.3568], ["H", 0.3333, 0.5, 0.3568], ["H", 0.5, 0.8333, 0.3568], ["H", 0.6667, 0.6667, 0.3568], ["H", 0.6667, 0.1667, 0.3568], ["H", 0.8333, 0.5, 0.3568], ["H", 0.0, 0.8333, 0.3568], ["H", 1.0, 0.3333, 0.3568], ["Ga", 0.0002, 0.4988, 0.0003], ["Ga", 0.171, 0.8317, 0.9996], ["Ga", 0.0011, 0.0006, 0.0011], ["Ga", 0.1674, 0.3304, 0.0009], ["Ga", 0.3321, 0.666, 0.9992], ["Ga", 0.3358, 0.1677, 0.0009], ["Ga", 0.4987, 0.5004, 0.0002], ["Ga", 0.6659, 0.8346, 0.9977], ["Ga", 0.5018, 0.9998, 0.9986], ["Ga", 0.6655, 0.3318, 0.001], ["Ga", 0.8344, 0.6658, 0.0075], ["Ga", 0.8316, 0.1644, 0.9981], ["N", 0.1663, 0.6641, 0.0145], ["N", 0.3355, 0.0001, 0.014], ["N", 0.1689, 0.1649, 0.0154], ["N", 0.3323, 0.5004, 0.0144], ["N", 0.4998, 0.8329, 0.0135], ["N", 0.502, 0.3371, 0.015], ["N", 0.6673, 0.6687, 0.0135], ["N", 0.8301, 0.9977, 0.0138], ["N", 0.6675, 0.1651, 0.0142], ["N", 0.8318, 0.4982, 0.0154], ["N", 0.0034, 0.8325, 0.014], ["N", 0.9988, 0.3298, 0.0137], ["Ga", 0.1671, 0.6662, 0.0577], ["Ga", 0.3344, 0.0003, 0.0575], ["Ga", 0.1676, 0.1669, 0.0583], ["Ga", 0.3327, 0.5003, 0.0578], ["Ga", 0.4999, 0.8336, 0.0572], ["Ga", 0.5003, 0.3339, 0.0581], ["Ga", 0.6649, 0.6673, 0.0583], ["Ga", 0.8321, 0.9999, 0.0573], ["Ga", 0.6669, 0.1656, 0.0575], ["Ga", 0.8331, 0.498, 0.059], ["Ga", 0.0026, 0.8352, 0.0585], ["Ga", 0.9995, 0.332, 0.0574], ["N", 0.0, 0.5, 0.0721], ["N", 0.1667, 0.8333, 0.0721], ["N", 0.0, 0.0, 0.0721], ["N", 0.1667, 0.3333, 0.0721], ["N", 0.3333, 0.6667, 0.0721], ["N", 0.3333, 0.1667, 0.0721], ["N", 0.5, 0.5, 0.0721], ["N", 0.6667, 0.8333, 0.0721], ["N", 0.5, 0.0, 0.0721], ["N", 0.6667, 0.3333, 0.0721], ["N", 0.8333, 0.6667, 0.0721], ["N", 0.8333, 0.1667, 0.0721], ["Ga", 0.0, 0.5, 0.1158], ["Ga", 0.1667, 0.8333, 0.1158], ["Ga", 0.0, 0.0, 0.1158], ["Ga", 0.1667, 0.3333, 0.1158], ["Ga", 0.3333, 0.6667, 0.1158], ["Ga", 0.3333, 0.1667, 0.1158], ["Ga", 0.5, 0.5, 0.1158], ["Ga", 0.6667, 0.8333, 0.1158], ["Ga", 0.5, 0.0, 0.1158], ["Ga", 0.6667, 0.3333, 0.1158], ["Ga", 0.8333, 0.6667, 0.1158], ["Ga", 0.8333, 0.1667, 0.1158], ["N", 0.1667, 0.6667, 0.13], ["N", 0.3333, 1.0, 0.13], ["N", 0.1667, 0.1667, 0.13], ["N", 0.3333, 0.5, 0.13], ["N", 0.5, 0.8333, 0.13], ["N", 0.5, 0.3333, 0.13], ["N", 0.6667, 0.6667, 0.13], ["N", 0.8333, 1.0, 0.13], ["N", 0.6667, 0.1667, 0.13], ["N", 0.8333, 0.5, 0.13], ["N", 0.0, 0.8333, 0.13], ["N", 1.0, 0.3333, 0.13], ["Ga", 0.1667, 0.6667, 0.1737], ["Ga", 0.3333, 1.0, 0.1737], ["Ga", 0.1667, 0.1667, 0.1737], ["Ga", 0.3333, 0.5, 0.1737], ["Ga", 0.5, 0.8333, 0.1737], ["Ga", 0.5, 0.3333, 0.1737], ["Ga", 0.6667, 0.6667, 0.1737], ["Ga", 0.8333, 1.0, 0.1737], ["Ga", 0.6667, 0.1667, 0.1737], ["Ga", 0.8333, 0.5, 0.1737], ["Ga", 0.0, 0.8333, 0.1737], ["Ga", 1.0, 0.3333, 0.1737], ["N", 0.0, 0.5, 0.1879], ["N", 0.1667, 0.8333, 0.1879], ["N", 0.0, 0.0, 0.1879], ["N", 0.1667, 0.3333, 0.1879], ["N", 0.3333, 0.6667, 0.1879], ["N", 0.3333, 0.1667, 0.1879], ["N", 0.5, 0.5, 0.1879], ["N", 0.6667, 0.8333, 0.1879], ["N", 0.5, 0.0, 0.1879], ["N", 0.6667, 0.3333, 0.1879], ["N", 0.8333, 0.6667, 0.1879], ["N", 0.8333, 0.1667, 0.1879], ["Ga", 0.0, 0.5, 0.2315], ["Ga", 0.1667, 0.8333, 0.2315], ["Ga", 0.0, 0.0, 0.2315], ["Ga", 0.1667, 0.3333, 0.2315], ["Ga", 0.3333, 0.6667, 0.2315], ["Ga", 0.3333, 0.1667, 0.2315], ["Ga", 0.5, 0.5, 0.2315], ["Ga", 0.6667, 0.8333, 0.2315], ["Ga", 0.5, 0.0, 0.2315], ["Ga", 0.6667, 0.3333, 0.2315], ["Ga", 0.8333, 0.6667, 0.2315], ["Ga", 0.8333, 0.1667, 0.2315], ["N", 0.1667, 0.6667, 0.2458], ["N", 0.3333, 1.0, 0.2458], ["N", 0.1667, 0.1667, 0.2458], ["N", 0.3333, 0.5, 0.2458], ["N", 0.5, 0.8333, 0.2458], ["N", 0.5, 0.3333, 0.2458], ["N", 0.6667, 0.6667, 0.2458], ["N", 0.8333, 1.0, 0.2458], ["N", 0.6667, 0.1667, 0.2458], ["N", 0.8333, 0.5, 0.2458], ["N", 0.0, 0.8333, 0.2458], ["N", 1.0, 0.3333, 0.2458], ["H", 0.3333, 1.0, 0.2685], ["H", 0.1667, 0.1667, 0.2685], ["H", 0.3333, 0.5, 0.2685], ["H", 0.5, 0.8333, 0.2685], ["H", 0.6667, 0.6667, 0.2685], ["H", 0.6667, 0.1667, 0.2685], ["H", 0.8333, 0.5, 0.2685], ["H", 0.0, 0.8333, 0.2685], ["H", 1.0, 0.3333, 0.2685], ["O", 0.8403, 0.9855, 0.9111], ["Zr", 0.2063, 0.2211, 0.7038], ["Zr", 0.0388, 0.7039, 0.8634], ["O", 0.8305, 0.1583, 0.9557], ["Zr", 0.4504, 0.8005, 0.6956], ["O", 0.8318, 0.6701, 0.6652], ["O", 0.257, 0.8829, 0.8602], ["O", 0.1292, 0.6512, 0.8286], ["O", 0.0426, 0.9971, 0.7798], ["O", 0.828, 0.1968, 0.7544], ["O", 0.0081, 0.0328, 0.6664], ["Zr", 0.6201, 0.0387, 0.7538], ["O", 0.4189, 0.9146, 0.7311], ["O", 0.8611, 0.0378, 0.8039], ["Zr", 0.0106, 0.889, 0.7372], ["Ti", 0.3032, 0.8093, 0.9319], ["Zr", 0.6591, 0.998, 0.9212], ["O", 0.6141, 0.094, 0.7988], ["O", 0.3536, 0.636, 0.7829], ["Zr", 0.6457, 0.48, 0.8813], ["O", 0.6716, 0.5565, 0.7198], ["O", 0.6383, 0.8178, 0.9563], ["O", 0.0121, 0.3348, 0.9138], ["O", 0.4774, 0.8093, 0.9129], ["O", 0.989, 0.0878, 0.7239], ["Ti", 0.6589, 0.6509, 0.6881], ["O", 0.6712, 0.2994, 0.6672], ["O", 0.3446, 0.6806, 0.9576], ["O", 0.7816, 0.411, 0.7281], ["O", 0.6411, 0.8785, 0.7608], ["O", 0.1784, 0.1652, 0.9118], ["Zr", 0.0002, 0.4125, 0.829], ["O", 0.0001, 0.3842, 0.7139], ["Zr", 0.701, 0.0165, 0.835], ["O", 0.3276, 0.633, 0.8548], ["O", 0.3248, 0.1685, 0.6671], ["O", 0.0018, 0.7174, 0.7182], ["O", 0.0655, 0.3568, 0.7847], ["O", 0.8134, 0.8257, 0.7149], ["O", 0.85, 0.7544, 0.768], ["Zr", 0.8495, 0.3654, 0.9302], ["O", 0.7918, 0.8851, 0.8498], ["Zr", 0.3903, 0.0828, 0.6991], ["Ti", 0.321, 0.7894, 0.8368], ["Ti", 0.9957, 0.6774, 0.6807], ["O", 0.5036, 0.492, 0.7592], ["O", 0.0334, 0.8691, 0.8904], ["O", 0.3569, 0.0056, 0.9149], ["Zr", 0.9905, 0.1572, 0.7686], ["O", 0.646, 0.6543, 0.9039], ["O", 0.7869, 0.4772, 0.9077], ["O", 0.4837, 0.5148, 0.9593], ["Zr", 0.3445, 0.3394, 0.9335], ["O", 0.5119, 0.8375, 0.8283], ["O", 0.5029, 0.4925, 0.8522], ["Zr", 0.824, 0.8179, 0.8876], ["O", 0.5413, 0.6994, 0.7137], ["O", 0.5753, 0.1814, 0.7238], ["O", 0.1683, 0.3411, 0.6686], ["O", 0.4147, 0.2755, 0.7177], ["Zr", 0.8701, 0.8541, 0.8085], ["O", 0.6595, 0.0113, 0.877], ["Ti", 0.1709, 0.4906, 0.6935], ["Zr", 0.4642, 0.6164, 0.8251], ["O", 0.4574, 0.9719, 0.6693], ["O", 0.1805, 0.688, 0.9037], ["O", 0.0853, 0.6035, 0.7644], ["O", 0.2979, 0.1887, 0.8582], ["O", 0.6674, 0.8297, 0.6656], ["O", 0.9953, 0.0078, 0.9614], ["O", 0.6874, 0.0336, 0.7091], ["Zr", 0.9303, 0.4223, 0.7557], ["O", 0.265, 0.4287, 0.7179], ["O", 0.1748, 0.3058, 0.9603], ["O", 0.6612, 0.1841, 0.9142], ["O", 0.0442, 0.8534, 0.8255], ["O", 0.1966, 0.0281, 0.7147], ["O", 0.6528, 0.7063, 0.803], ["Zr", 0.2715, 0.7536, 0.761], ["O", 0.1963, 0.8219, 0.9596], ["O", 0.3239, 0.6484, 0.6656], ["O", 0.1169, 0.3655, 0.8533], ["O", 0.8451, 0.1702, 0.6661], ["Ti", 0.1976, 0.9595, 0.7979], ["O", 0.8274, 0.6528, 0.8617], ["Zr", 0.17, 0.4933, 0.888], ["O", 0.194, 0.2387, 0.7545], ["Ti", 0.5153, 0.1768, 0.9363], ["O", 0.3426, 0.4064, 0.8087], ["O", 0.5993, 0.3212, 0.7763], ["O", 0.8539, 0.4273, 0.7979], ["Ti", 0.6789, 0.2815, 0.8095], ["O", 0.9665, 0.4904, 0.9612], ["Zr", 0.0058, 0.1496, 0.9344], ["Zr", 0.2322, 0.0355, 0.888], ["O", 0.376, 0.1985, 0.9606], ["O", 0.3286, 0.1407, 0.8031], ["O", 0.2628, 0.6613, 0.7176], ["Ti", 0.4922, 0.6717, 0.9342], ["O", 0.4908, 0.3108, 0.9093], ["O", 0.5098, 0.008, 0.9567], ["O", 0.9864, 0.4999, 0.8693], ["O", 0.171, 0.877, 0.7613], ["Ti", 0.4043, 0.2961, 0.8291], ["Zr", 0.654, 0.7006, 0.7534], ["Zr", 0.3056, 0.4413, 0.7648], ["O", 0.3397, 0.5024, 0.9115], ["Ti", 0.5874, 0.3709, 0.7381], ["O", 0.3208, 0.8781, 0.8007], ["Zr", 0.8369, 0.994, 0.6895], ["Zr", 0.7676, 0.2544, 0.6976], ["O", 0.1448, 0.8246, 0.665], ["O", 0.5906, 0.3235, 0.8402], ["O", 0.0182, 0.5262, 0.667], ["O", 0.8064, 0.2402, 0.8357], ["O", 0.6637, 0.3115, 0.9604], ["O", 0.5319, 0.5228, 0.6647]]}, "structure_after_r2scan": {"lattice_angstrom": [[9.567, 5.524, 0.0], [-9.567, 5.524, 0.0], [0.0, 0.0, 44.869]], "sites_fractional": [["Ga", 0.0022, 0.5022, 0.6253], ["Ga", 0.1662, 0.8347, 0.6243], ["Ga", 0.0034, 0.0042, 0.626], ["Ga", 0.1658, 0.3326, 0.6267], ["Ga", 0.3312, 0.6636, 0.6247], ["Ga", 0.3316, 0.1682, 0.6261], ["Ga", 0.5004, 0.5, 0.6244], ["Ga", 0.666, 0.8335, 0.6238], ["Ga", 0.4947, 0.9979, 0.6273], ["Ga", 0.6668, 0.331, 0.6267], ["Ga", 0.8309, 0.6681, 0.6231], ["Ga", 0.8341, 0.1682, 0.625], ["N", 0.1675, 0.668, 0.6104], ["N", 0.3327, 0.002, 0.6114], ["N", 0.1678, 0.1698, 0.6111], ["N", 0.3323, 0.4977, 0.6111], ["N", 0.4978, 0.8336, 0.6117], ["N", 0.5014, 0.3325, 0.6117], ["N", 0.6658, 0.6678, 0.6097], ["N", 0.8341, 0.0011, 0.611], ["N", 0.6633, 0.1623, 0.6117], ["N", 0.8329, 0.4993, 0.6115], ["N", 0.9993, 0.8362, 0.6106], ["N", 0.0013, 0.3357, 0.6114], ["Ga", 0.1667, 0.6668, 0.5673], ["Ga", 0.3338, 0.0007, 0.5679], ["Ga", 0.167, 0.1674, 0.5678], ["Ga", 0.3328, 0.4992, 0.5677], ["Ga", 0.4995, 0.8339, 0.5679], ["Ga", 0.5003, 0.3329, 0.568], ["Ga", 0.6665, 0.6669, 0.5668], ["Ga", 0.8339, 0.0003, 0.5677], ["Ga", 0.6658, 0.1656, 0.5681], ["Ga", 0.8331, 0.4992, 0.5678], ["Ga", 0.0001, 0.8344, 0.5674], ["Ga", 0.0007, 0.3338, 0.5678], ["N", 0.0, 0.5, 0.5532], ["N", 0.1667, 0.8333, 0.5532], ["N", 0.0, 0.0, 0.5532], ["N", 0.1667, 0.3333, 0.5532], ["N", 0.3333, 0.6667, 0.5532], ["N", 0.3333, 0.1667, 0.5532], ["N", 0.5, 0.5, 0.5532], ["N", 0.6667, 0.8333, 0.5532], ["N", 0.5, 0.0, 0.5532], ["N", 0.6667, 0.3333, 0.5532], ["N", 0.8333, 0.6667, 0.5532], ["N", 0.8333, 0.1667, 0.5532], ["Ga", 0.0, 0.5, 0.5096], ["Ga", 0.1667, 0.8333, 0.5096], ["Ga", 0.0, 0.0, 0.5096], ["Ga", 0.1667, 0.3333, 0.5096], ["Ga", 0.3333, 0.6667, 0.5096], ["Ga", 0.3333, 0.1667, 0.5096], ["Ga", 0.5, 0.5, 0.5096], ["Ga", 0.6667, 0.8333, 0.5096], ["Ga", 0.5, 0.0, 0.5096], ["Ga", 0.6667, 0.3333, 0.5096], ["Ga", 0.8333, 0.6667, 0.5096], ["Ga", 0.8333, 0.1667, 0.5096], ["N", 0.1667, 0.6667, 0.4953], ["N", 0.3333, 1.0, 0.4953], ["N", 0.1667, 0.1667, 0.4953], ["N", 0.3333, 0.5, 0.4953], ["N", 0.5, 0.8333, 0.4953], ["N", 0.5, 0.3333, 0.4953], ["N", 0.6667, 0.6667, 0.4953], ["N", 0.8333, 1.0, 0.4953], ["N", 0.6667, 0.1667, 0.4953], ["N", 0.8333, 0.5, 0.4953], ["N", 0.0, 0.8333, 0.4953], ["N", 1.0, 0.3333, 0.4953], ["Ga", 0.1667, 0.6667, 0.4517], ["Ga", 0.3333, 1.0, 0.4517], ["Ga", 0.1667, 0.1667, 0.4517], ["Ga", 0.3333, 0.5, 0.4517], ["Ga", 0.5, 0.8333, 0.4517], ["Ga", 0.5, 0.3333, 0.4517], ["Ga", 0.6667, 0.6667, 0.4517], ["Ga", 0.8333, 1.0, 0.4517], ["Ga", 0.6667, 0.1667, 0.4517], ["Ga", 0.8333, 0.5, 0.4517], ["Ga", 0.0, 0.8333, 0.4517], ["Ga", 1.0, 0.3333, 0.4517], ["N", 0.0, 0.5, 0.4374], ["N", 0.1667, 0.8333, 0.4374], ["N", 0.0, 0.0, 0.4374], ["N", 0.1667, 0.3333, 0.4374], ["N", 0.3333, 0.6667, 0.4374], ["N", 0.3333, 0.1667, 0.4374], ["N", 0.5, 0.5, 0.4374], ["N", 0.6667, 0.8333, 0.4374], ["N", 0.5, 0.0, 0.4374], ["N", 0.6667, 0.3333, 0.4374], ["N", 0.8333, 0.6667, 0.4374], ["N", 0.8333, 0.1667, 0.4374], ["Ga", 0.0, 0.5, 0.3938], ["Ga", 0.1667, 0.8333, 0.3938], ["Ga", 0.0, 0.0, 0.3938], ["Ga", 0.1667, 0.3333, 0.3938], ["Ga", 0.3333, 0.6667, 0.3938], ["Ga", 0.3333, 0.1667, 0.3938], ["Ga", 0.5, 0.5, 0.3938], ["Ga", 0.6667, 0.8333, 0.3938], ["Ga", 0.5, 0.0, 0.3938], ["Ga", 0.6667, 0.3333, 0.3938], ["Ga", 0.8333, 0.6667, 0.3938], ["Ga", 0.8333, 0.1667, 0.3938], ["N", 0.1667, 0.6667, 0.3795], ["N", 0.3333, 1.0, 0.3795], ["N", 0.1667, 0.1667, 0.3795], ["N", 0.3333, 0.5, 0.3795], ["N", 0.5, 0.8333, 0.3795], ["N", 0.5, 0.3333, 0.3795], ["N", 0.6667, 0.6667, 0.3795], ["N", 0.8333, 1.0, 0.3795], ["N", 0.6667, 0.1667, 0.3795], ["N", 0.8333, 0.5, 0.3795], ["N", 0.0, 0.8333, 0.3795], ["N", 1.0, 0.3333, 0.3795], ["H", 0.3333, 1.0, 0.3568], ["H", 0.1667, 0.1667, 0.3568], ["H", 0.3333, 0.5, 0.3568], ["H", 0.5, 0.8333, 0.3568], ["H", 0.6667, 0.6667, 0.3568], ["H", 0.6667, 0.1667, 0.3568], ["H", 0.8333, 0.5, 0.3568], ["H", 0.0, 0.8333, 0.3568], ["H", 1.0, 0.3333, 0.3568], ["Ga", 0.0001, 0.4992, 0.9999], ["Ga", 0.1709, 0.8321, 0.9993], ["Ga", 0.0009, 0.0011, 0.0007], ["Ga", 0.1674, 0.3308, 0.0005], ["Ga", 0.3323, 0.6664, 0.999], ["Ga", 0.3358, 0.1679, 0.0006], ["Ga", 0.4986, 0.5006, 1.0], ["Ga", 0.6658, 0.8348, 0.9974], ["Ga", 0.5016, 0.9999, 0.9983], ["Ga", 0.6655, 0.3318, 0.0005], ["Ga", 0.8346, 0.666, 0.0069], ["Ga", 0.8316, 0.1647, 0.9978], ["N", 0.1665, 0.6645, 0.0143], ["N", 0.3358, 0.0005, 0.0138], ["N", 0.1692, 0.1654, 0.0153], ["N", 0.3324, 0.5008, 0.0143], ["N", 0.5, 0.8332, 0.0135], ["N", 0.5023, 0.3373, 0.0148], ["N", 0.6675, 0.669, 0.0134], ["N", 0.8302, 0.9981, 0.0137], ["N", 0.6675, 0.1652, 0.014], ["N", 0.8318, 0.4983, 0.0152], ["N", 0.0035, 0.833, 0.0139], ["N", 0.9989, 0.3302, 0.0135], ["Ga", 0.1671, 0.6662, 0.0575], ["Ga", 0.3345, 0.0004, 0.0573], ["Ga", 0.1676, 0.167, 0.0581], ["Ga", 0.3326, 0.5003, 0.0576], ["Ga", 0.4999, 0.8337, 0.057], ["Ga", 0.5003, 0.3339, 0.0579], ["Ga", 0.665, 0.6674, 0.0581], ["Ga", 0.832, 0.0, 0.0571], ["Ga", 0.6668, 0.1655, 0.0573], ["Ga", 0.833, 0.498, 0.0587], ["Ga", 0.0026, 0.8352, 0.0583], ["Ga", 0.9995, 0.3321, 0.0572], ["N", 0.0, 0.5, 0.0721], ["N", 0.1667, 0.8333, 0.0721], ["N", 0.0, 0.0, 0.0721], ["N", 0.1667, 0.3333, 0.0721], ["N", 0.3333, 0.6667, 0.0721], ["N", 0.3333, 0.1667, 0.0721], ["N", 0.5, 0.5, 0.0721], ["N", 0.6667, 0.8333, 0.0721], ["N", 0.5, 0.0, 0.0721], ["N", 0.6667, 0.3333, 0.0721], ["N", 0.8333, 0.6667, 0.0721], ["N", 0.8333, 0.1667, 0.0721], ["Ga", 0.0, 0.5, 0.1158], ["Ga", 0.1667, 0.8333, 0.1158], ["Ga", 0.0, 0.0, 0.1158], ["Ga", 0.1667, 0.3333, 0.1158], ["Ga", 0.3333, 0.6667, 0.1158], ["Ga", 0.3333, 0.1667, 0.1158], ["Ga", 0.5, 0.5, 0.1158], ["Ga", 0.6667, 0.8333, 0.1158], ["Ga", 0.5, 0.0, 0.1158], ["Ga", 0.6667, 0.3333, 0.1158], ["Ga", 0.8333, 0.6667, 0.1158], ["Ga", 0.8333, 0.1667, 0.1158], ["N", 0.1667, 0.6667, 0.13], ["N", 0.3333, 1.0, 0.13], ["N", 0.1667, 0.1667, 0.13], ["N", 0.3333, 0.5, 0.13], ["N", 0.5, 0.8333, 0.13], ["N", 0.5, 0.3333, 0.13], ["N", 0.6667, 0.6667, 0.13], ["N", 0.8333, 1.0, 0.13], ["N", 0.6667, 0.1667, 0.13], ["N", 0.8333, 0.5, 0.13], ["N", 0.0, 0.8333, 0.13], ["N", 1.0, 0.3333, 0.13], ["Ga", 0.1667, 0.6667, 0.1737], ["Ga", 0.3333, 1.0, 0.1737], ["Ga", 0.1667, 0.1667, 0.1737], ["Ga", 0.3333, 0.5, 0.1737], ["Ga", 0.5, 0.8333, 0.1737], ["Ga", 0.5, 0.3333, 0.1737], ["Ga", 0.6667, 0.6667, 0.1737], ["Ga", 0.8333, 1.0, 0.1737], ["Ga", 0.6667, 0.1667, 0.1737], ["Ga", 0.8333, 0.5, 0.1737], ["Ga", 0.0, 0.8333, 0.1737], ["Ga", 1.0, 0.3333, 0.1737], ["N", 0.0, 0.5, 0.1879], ["N", 0.1667, 0.8333, 0.1879], ["N", 0.0, 0.0, 0.1879], ["N", 0.1667, 0.3333, 0.1879], ["N", 0.3333, 0.6667, 0.1879], ["N", 0.3333, 0.1667, 0.1879], ["N", 0.5, 0.5, 0.1879], ["N", 0.6667, 0.8333, 0.1879], ["N", 0.5, 0.0, 0.1879], ["N", 0.6667, 0.3333, 0.1879], ["N", 0.8333, 0.6667, 0.1879], ["N", 0.8333, 0.1667, 0.1879], ["Ga", 0.0, 0.5, 0.2315], ["Ga", 0.1667, 0.8333, 0.2315], ["Ga", 0.0, 0.0, 0.2315], ["Ga", 0.1667, 0.3333, 0.2315], ["Ga", 0.3333, 0.6667, 0.2315], ["Ga", 0.3333, 0.1667, 0.2315], ["Ga", 0.5, 0.5, 0.2315], ["Ga", 0.6667, 0.8333, 0.2315], ["Ga", 0.5, 0.0, 0.2315], ["Ga", 0.6667, 0.3333, 0.2315], ["Ga", 0.8333, 0.6667, 0.2315], ["Ga", 0.8333, 0.1667, 0.2315], ["N", 0.1667, 0.6667, 0.2458], ["N", 0.3333, 1.0, 0.2458], ["N", 0.1667, 0.1667, 0.2458], ["N", 0.3333, 0.5, 0.2458], ["N", 0.5, 0.8333, 0.2458], ["N", 0.5, 0.3333, 0.2458], ["N", 0.6667, 0.6667, 0.2458], ["N", 0.8333, 1.0, 0.2458], ["N", 0.6667, 0.1667, 0.2458], ["N", 0.8333, 0.5, 0.2458], ["N", 0.0, 0.8333, 0.2458], ["N", 1.0, 0.3333, 0.2458], ["H", 0.3333, 1.0, 0.2685], ["H", 0.1667, 0.1667, 0.2685], ["H", 0.3333, 0.5, 0.2685], ["H", 0.5, 0.8333, 0.2685], ["H", 0.6667, 0.6667, 0.2685], ["H", 0.6667, 0.1667, 0.2685], ["H", 0.8333, 0.5, 0.2685], ["H", 0.0, 0.8333, 0.2685], ["H", 1.0, 0.3333, 0.2685], ["O", 0.8395, 0.9864, 0.9111], ["Zr", 0.2043, 0.218, 0.703], ["Zr", 0.0372, 0.7048, 0.863], ["O", 0.8306, 0.1592, 0.9557], ["Zr", 0.4513, 0.8021, 0.6956], ["O", 0.8306, 0.6707, 0.665], ["O", 0.2557, 0.8849, 0.8599], ["O", 0.1275, 0.6505, 0.8284], ["O", 0.0402, 0.9953, 0.7799], ["O", 0.826, 0.1947, 0.7543], ["O", 0.0069, 0.0328, 0.6664], ["Zr", 0.6162, 0.04, 0.7536], ["O", 0.4141, 0.9167, 0.7304], ["O", 0.8545, 0.0327, 0.8029], ["Zr", 0.0074, 0.8868, 0.7371], ["Ti", 0.3031, 0.8106, 0.9322], ["Zr", 0.6585, 0.9982, 0.921], ["O", 0.6119, 0.0945, 0.7989], ["O", 0.3495, 0.6342, 0.7833], ["Zr", 0.6434, 0.4802, 0.8809], ["O", 0.668, 0.5544, 0.7198], ["O", 0.6381, 0.8174, 0.9562], ["O", 0.011, 0.3348, 0.9135], ["O", 0.4772, 0.8097, 0.9129], ["O", 0.9869, 0.0857, 0.7238], ["Ti", 0.6574, 0.6498, 0.6879], ["O", 0.6766, 0.3062, 0.6669], ["O", 0.3435, 0.6814, 0.9576], ["O", 0.781, 0.4114, 0.7283], ["O", 0.6211, 0.8708, 0.7599], ["O", 0.1777, 0.1669, 0.9116], ["Zr", 0.9991, 0.413, 0.8287], ["O", 0.9995, 0.3847, 0.714], ["Zr", 0.6992, 0.016, 0.8346], ["O", 0.3249, 0.633, 0.8548], ["O", 0.3226, 0.1673, 0.6672], ["O", 0.0, 0.7169, 0.718], ["O", 0.0631, 0.3559, 0.7847], ["O", 0.8102, 0.8244, 0.7147], ["O", 0.8445, 0.754, 0.7676], ["Zr", 0.8487, 0.3666, 0.9298], ["O", 0.7913, 0.8857, 0.8496], ["Zr", 0.388, 0.0804, 0.6995], ["Ti", 0.3184, 0.7899, 0.8364], ["Ti", 0.9923, 0.6745, 0.6805], ["O", 0.4993, 0.4912, 0.7591], ["O", 0.0323, 0.8702, 0.8899], ["O", 0.357, 0.0063, 0.9145], ["Zr", 0.9885, 0.1558, 0.7685], ["O", 0.6445, 0.6545, 0.904], ["O", 0.7843, 0.4771, 0.9077], ["O", 0.4826, 0.5148, 0.9592], ["Zr", 0.343, 0.3397, 0.9333], ["O", 0.5094, 0.8382, 0.8285], ["O", 0.502, 0.4939, 0.8519], ["Zr", 0.8225, 0.8186, 0.8874], ["O", 0.538, 0.6958, 0.7129], ["O", 0.5754, 0.1823, 0.7235], ["O", 0.1685, 0.3413, 0.6683], ["O", 0.412, 0.2728, 0.7177], ["Zr", 0.8665, 0.8513, 0.8082], ["O", 0.66, 0.0114, 0.8769], ["Ti", 0.172, 0.491, 0.6939], ["Zr", 0.4605, 0.6165, 0.8248], ["O", 0.457, 0.9732, 0.669], ["O", 0.1824, 0.6902, 0.9039], ["O", 0.0845, 0.6015, 0.7644], ["O", 0.2967, 0.1889, 0.8581], ["O", 0.6674, 0.8298, 0.6655], ["O", 0.9956, 0.0085, 0.9611], ["O", 0.6846, 0.0325, 0.7089], ["Zr", 0.929, 0.4212, 0.7556], ["O", 0.2637, 0.4256, 0.7177], ["O", 0.1739, 0.3072, 0.9601], ["O", 0.6601, 0.1838, 0.9141], ["O", 0.0412, 0.8505, 0.8252], ["O", 0.1935, 0.0256, 0.7147], ["O", 0.6483, 0.707, 0.8027], ["Zr", 0.2692, 0.7534, 0.7608], ["O", 0.1939, 0.823, 0.9594], ["O", 0.3238, 0.6506, 0.6658], ["O", 0.117, 0.3669, 0.8532], ["O", 0.8437, 0.1695, 0.666], ["Ti", 0.1943, 0.959, 0.7978], ["O", 0.8254, 0.6523, 0.8619], ["Zr", 0.1692, 0.494, 0.8877], ["O", 0.1908, 0.2372, 0.7549], ["Ti", 0.5135, 0.1772, 0.9358], ["O", 0.3415, 0.4058, 0.8085], ["O", 0.5982, 0.3206, 0.7763], ["O", 0.8533, 0.4276, 0.7979], ["Ti", 0.6778, 0.2821, 0.8095], ["O", 0.9671, 0.4917, 0.9608], ["Zr", 0.0045, 0.15, 0.934], ["Zr", 0.231, 0.036, 0.8877], ["O", 0.3745, 0.1982, 0.9604], ["O", 0.3273, 0.1405, 0.803], ["O", 0.264, 0.6603, 0.718], ["Ti", 0.4914, 0.6712, 0.9339], ["O", 0.4884, 0.3094, 0.9092], ["O", 0.507, 0.0071, 0.9566], ["O", 0.9866, 0.5011, 0.8693], ["O", 0.1666, 0.8738, 0.7614], ["Ti", 0.4033, 0.2962, 0.8288], ["Zr", 0.6471, 0.6995, 0.7532], ["Zr", 0.3007, 0.4393, 0.7647], ["O", 0.3397, 0.5035, 0.9116], ["Ti", 0.5852, 0.3703, 0.7379], ["O", 0.3181, 0.8786, 0.8005], ["Zr", 0.8353, 0.9943, 0.6895], ["Zr", 0.7676, 0.2557, 0.6972], ["O", 0.1414, 0.8219, 0.665], ["O", 0.5892, 0.3244, 0.8402], ["O", 0.0164, 0.5238, 0.667], ["O", 0.806, 0.2399, 0.8353], ["O", 0.6633, 0.3122, 0.9601], ["O", 0.5309, 0.5225, 0.6644]]}, "definitions": "The barrier for holes is the channel's valence edge less the insulator's, and that for electrons is the insulator's conduction edge less the channel's. By our own rule, the glass's valence edge passes over one filled level for every 20 anions, which in oxides usually puts it 0.2 to 0.7 eV under the highest, and with nitrogen can put it further. Its conduction edge passes over up to as many empty levels that are spread over fewer than ten atoms.", "run_times": ["r²SCAN and HSE06 on the channel's crystal (4 atoms): 11 s on 16 vCPUs (Intel Xeon).", "melt, quench and vibrations of the glass with PET-MAD, 6 runs (99 atoms): 1,515 to 1,631 s each on 4 vCPUs (AMD EPYC).", "r²SCAN relaxation of the glass in the DFT code, 6 runs (99 atoms): 95 to 451 s each on 16 vCPUs (AMD EPYC, Intel Xeon).", "levels of the glass in the DFT code, once with HSE06 and twice with dielectric-dependent PBE0, 6 runs (99 atoms): 178 to 382 s each on 16 vCPUs (AMD EPYC, Intel Xeon).", "melt and quench of the insulator on the channel with PET-MAD, 10 runs (285 atoms): 731 to 1,541 s each on 16 vCPUs (AMD EPYC, Intel Xeon).", "r²SCAN relaxation of the stack in the DFT code, 10 runs (375 atoms): 369 to 845 s each on 16 vCPUs (AMD EPYC, Intel Xeon)."]}